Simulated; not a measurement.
{"formula": "CaLaInGa", "space_group": "F-43m", "property": "optical response and colour of a metal", "method": {"name": "r²SCAN", "program": "dft", "known_error": "In our tests on 21 metals, its reflectance near 633 nm missed the measured one by 4 percentage points in the median, but by 19 to 28 in copper, TiN and AuAl₂, and in an earlier test by 38 in VN."}, "notes": ["The spectrum is that of independent particles, without local fields or spin–orbit coupling. The free electrons' damping isn't calculated, but taken as 0.1 eV. The transitions between bands are smeared by 0.1 eV, and their lifetimes, which would smooth peaks and dips, are left out.", "A reflectance is a flat surface's at normal incidence, and the colour is that of its mirror reflection in daylight. They and ε are means over polarisations. The film is free-standing and has that mean ε, and the sunlight is AM1.5G. The sphere is far smaller than the wavelength, and a value for a range is a mean over photon energy.", "r²SCAN misplaces the f levels of La, so the transitions from or to them are unreliable.", "The lowest plasmon is taken as the first energy at which ε₁ rises through zero with an ε₂ under 2, or under 5 if that zero is sharp. The strongest peak of energy loss can lie far higher. Over 8 eV ε₁ often grazes zero, so the plasmon can be many eV wide, and another zero could have counted. Its energy hasn't been tested against measurement."], "structure": {"cell": {"a": 7.636}, "sites": [["Ca", "4a", 0, 0, 0], ["La", "4b", 0.5, 0.5, 0.5], ["In", "4c", 0.25, 0.25, 0.25], ["Ga", "4d", 0.75, 0.75, 0.75]], "relaxed_in": "r²SCAN", "starting_structure": "a calculated one from the Alexandria database"}, "values": {"unscreened_plasma_energy_of_free_electrons_eV": 4.79, "lowest_plasmon_eV": 10.64, "interband_onset_eV": null, "reflectance_percent": {"450 nm": 67, "550 nm": 69, "633 nm": 62, "650 nm": 60}, "permittivity_at_633_nm": {"ε1": -2.1, "ε2": 31}, "interband_ε2": {"0.5 eV": 14, "0.75 eV": 19, "1 eV": 16, "1.25 eV": 21, "1.5 eV": 23, "2 eV": 31, "3 eV": 6.6, "5 eV": 4.9}, "plasmonic_quality_−ε1/ε2_at_633_nm": 0.07, "colour_CIELAB": {"L*": 86, "a*": -4, "b*": 0, "C*": 4}, "sunlight_absorbed_by_an_opaque_piece_percent": 38, "daylight_through_a_10_nm_film_percent": 17, "absorption_of_a_small_sphere_in_water_um2_per_um3": {"400 to 700 nm": 17, "700 to 1350 nm": 6.0}, "mean_interband_ε2_from_800_to_2500_nm": 19}, "ground_state": {"method": "r²SCAN", "program": "dft", "energy_above_hull_meV_per_atom": 99, "magnetic_order": "none"}, "notes_on_the_results": {"notes": ["The mean ε₁ first rises through zero at 1.10 eV, but with an ε₂ of 18 that is too damped to count as a plasmon. The lowest zero that is sharp, or has little loss, is the plasmon at 10.64 eV.", "Up to 8 eV, the mean ε₂ of the transitions between bands has local peaks of 31 at 2.0 eV and 6.3 at 5.6 eV. It is already over 1 at 0.3 eV, the lowest energy that is looked at, so no onset is given. A clear window, in which it stays under 1 just above the plasmon, is looked for only where the plasmon lies under 5 eV.", "Between 0.5 and 5 eV, a small sphere of it in water absorbs with its most prominent peak at 4.64 eV, where its cross-section for each volume is 122 μm² per μm³ and ε is −2.6 + 3.9i. The sphere's plasmon needs ε₁ near −3.5 and a small ε₂."]}, "run_times": {"this_property": ["r²SCAN single point with independent-particle optics (4 atoms, 8×8×8 k-mesh, 73 bands, k·p interpolation between the k-points): 46 s on 4 vCPUs (Intel Xeon)."]}}